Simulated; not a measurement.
{"formula": "Er3CoSi3", "space_group": "C2/m", "property": "magnetic moments under pressure", "method": {"name": "r²SCAN, from cells of slightly less and more volume with the shape and atoms relaxed, at 0 K", "program": "our DFT code", "known_error": "In our tests of r²SCAN on three strongly magnetic metals, the net moment's fall with pressure was within 12% of the measured one in two of them, but three times too small in YFe₂, and in 29 crystals whose d ln m/d ln V was 1 or more, another meta-GGA found no magnetic order in half, and typically differed by a factor of two in the rest; none of those tests used our PAW files with 4f in the core."}, "notes": ["The remaining notes are on the crystal's structure and ground state.", "Er is calculated as trivalent, with its 4f electrons held in the core, so their moment and levels are left out. Its PAW file is pslibrary's, regenerated with an added f projector that was set by agreement with VASP.", "r²SCAN puts the magnetic metals Cr, Fe and Co too low in energy beside many of their compounds, so one that has been made can seem unstable, most of all where that element is among its competing phases.", "r²SCAN can give a metal moments that are too large, or that the real one lacks, and can choose the wrong order."], "values": {"log_moment_slope_with_log_volume": 1.41, "hydrostatic_bulk_modulus_GPa": 103}, "structure": {"cell": {"a": 10.292, "b": 4.143, "c": 13.332, "beta": 110.88}, "sites": [["Er", "4i", 0.0277, 0, 0.3809], ["Er", "4i", 0.1008, 0, 0.9201], ["Er", "4i", 0.2481, 0, 0.2274], ["Co", "4i", 0.2519, 0, 0.5867], ["Si", "4i", 0.3591, 0, 0.4557], ["Si", "4i", 0.3858, 0, 0.9236], ["Si", "4i", 0.4463, 0, 0.759]], "relaxed_in": "r²SCAN", "starting_structure": "a calculated one from the Materials Project"}, "ground_state": {"method": "r²SCAN", "program": "our DFT code", "energy_above_hull_meV_per_atom": 2, "magnetic_order_without_4f_moments": "antiferromagnetic"}, "notes_on_the_results": {"notes": ["With 2% less and more volume (steps of 0.02 in ln V), and the shape and atoms relaxed, in the same magnetic order, the pressure changes by +2.15 and −1.98 GPa, which is a bulk modulus of 103 GPa. Each 1% of volume changes a by 0.35%, b by 0.31% and c by 0.34%, and the angles too.", "The integral of the spin density's size, which is 0.25 μB per atom, changes by −2.95% when squeezed and by +2.71% when stretched, so d ln m/d ln V is 1.41."]}, "run_times": {"this_property": ["Our DFT code, r²SCAN relaxation in a fixed cell, 7 runs (28 atoms, 168 k-points, spin-polarised): from 1.8 min (3 steps) to 2.9 min (4 steps) on 16 vCPUs (AMD EPYC), summing to 16 min."]}}